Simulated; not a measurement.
{"formula": "FeSc7Br12", "space_group": "R-3", "property": "relaxed structure and formation energy", "method": {"name": "r²SCAN+rVV10", "program": "dft"}, "notes": ["A learned potential took the relaxation's first steps, and DFT finished it. No distortion of lower symmetry was looked for, except any that an order of spins or orbitals brings, so the crystal may be unstable against one.", "The hull is built from a list of measured and predicted phases of these elements, in the same method. Most of those were relaxed by a learned potential and then loosely by DFT, which in a few left the potential's cell as it was.", "In our tests the cohesive energies of 22 transition metals missed by 0.4 eV per atom on average, and a compound carries its elements' errors in proportion.", "A label such as Sc1 counts that element's sites, in the structure's order.", "Our list of phases has no other structure of this formula, so none was compared.", "Its gap is called direct or indirect in the zone of the magnetic cell, which is twice as large as the crystal's primitive cell and folds its bands.", "Without a U, the gap in r²SCAN+rVV10 of a compound with moments on an open d shell can be several times too narrow.", "r²SCAN+rVV10 can choose the wrong magnetic order, or give one to a crystal that really has none."], "caution": "Some of these results are doubtful; see the notes after them.", "structure": {"cell": {"a": 13.814, "c": 9.507}, "sites": [["Fe", "3a", 0, 0, 0], ["Sc", "3b", 0, 0, 0.5], ["Sc", "18f", 0.0451, 0.1619, 0.8608], ["Br", "18f", 0.0197, 0.587, 0.6608], ["Br", "18f", 0.0501, 0.1757, 0.3367]], "relaxed_in": "r²SCAN+rVV10", "before_relaxation": {"source": "a guess, made by putting other elements into another crystal's structure, and relaxing or resizing it with learned potentials", "space_group": "R-3", "cell": {"a": 13.969, "c": 9.646}, "sites": [["Fe", "3a", 0, 0, 0], ["Sc", "3b", 0, 0, 0.5], ["Sc", "18f", 0.0435, 0.16, 0.86], ["Br", "18f", 0.0224, 0.5867, 0.6589], ["Br", "18f", 0.0483, 0.1727, 0.3378]]}}, "values": {"formation_energy_eV_per_atom": -1.642, "energy_above_hull_meV_per_atom": 0, "cohesive_energy_eV_per_atom": 4.25, "band_gap_eV": 0.11, "gap_is_direct": false, "least_direct_gap_eV": 0.18, "density_g_per_cm3": 4.22, "volume_Å3_per_atom": 26.19, "magnetic_order": "antiferromagnetic", "kind_of_order_is_decided_in_this_method": false, "net_moment_μB_per_formula_unit": 0.0, "dimensions_of_bonding": 3, "is_polar": false, "nearest_neighbours_Å": {"Fe–Sc": 2.4, "Sc–Br": 2.66}, "neighbours": {"Fe": "6 Sc at 2.40 Å [octahedron]", "Sc1": "6 Br at 2.66 Å [ScBr₆ octahedron]", "Sc2": "1 Fe at 2.40 Å, 5 Br at 2.71 to 2.96 Å and 4 Sc (2 at 3.32 and 2 at 3.46 Å)", "Br1": "3 Sc (1 at 2.71, 1 at 2.75 and 1 at 2.96 Å)", "Br2": "3 Sc (1 at 2.66, 1 at 2.80 and 1 at 2.82 Å)"}, "lowest_mixture_of_other_formulas": [{"formula": "FeSc4Br5", "space_group": "P4_2/nnm", "share_of_atoms": 0.5, "formation_energy_eV_per_atom": -1.411, "structure_is_from": "the Materials Project"}, {"formula": "ScBr2", "space_group": "R3m", "share_of_atoms": 0.3, "formation_energy_eV_per_atom": -1.782, "structure_is_from": "Alexandria"}, {"formula": "ScBr3", "space_group": "R-3", "share_of_atoms": 0.2, "formation_energy_eV_per_atom": -1.954, "structure_is_by_analogy": true}], "energy_above_that_mixture_meV_per_atom": -11}, "notes_on_the_results": {"notes": ["Through its 6 Br, Sc1 shares edges with 6 Sc. Through its 5 Br, Sc2 shares edges with 2 Sc, and corners with 6 Sc (Sc–Br–Sc 75 to 172°). That count leaves out Fe.", "The formation energy is relative to ferromagnetic bcc Fe, hcp Sc (ferromagnetic in r²SCAN+rVV10, unlike the real metal; the moments lower that metal by about 40 meV per Sc atom) and solid Br₂.", "The relaxed crystal is itself among the listed phases, one built by analogy with a form of CoSc₇Br₁₂.", "The magnetic order is undecided, since the lowest states are too close to rank with confidence. The spins lie 8.6 Å or more apart and hardly couple, so they would be paramagnetic at all but the lowest temperatures."], "on_the_method": {"known_error": "On compounds with a large volume per atom in our tests, it missed measured formation enthalpies by 0.06 eV per atom and volumes by 1.7% on average. Its competing phases and elements may have used any of our builds. Put on one zero, their energies agreed within 0.13 meV per atom in nine of ten, but about one magnetic run in fifty ended in another state."}}, "run_times": {"relaxation_and_ground_state": ["The learned potential PET-OMat, first guess at the structure, which DFT may not use (20 atoms): 9 s on 4 vCPUs (AMD EPYC).", "r²SCAN+rVV10 single point, 16 runs: from 5 s (20 atoms, 4×4×4 k-mesh, light settings) to 2.4 min (40 atoms, 108 k-points, spin-polarised) on 16 vCPUs, summing to 11 min.", "r²SCAN+rVV10 relaxation, 6 runs (spin-polarised): from 13 s (20 atoms, 100 k-points, 2 steps) to 96 s (40 atoms, 3×3×3 k-mesh, 7 steps) on 16 vCPUs, summing to 4.7 min.", "r²SCAN+rVV10 single point with band energies, 2 runs (40 atoms, 108 k-points, spin-polarised): 5.8 min (bands at 87 k-points) and 11 min (bands at 61 k-points) on 16 vCPUs (Intel Xeon).", "Together these used 8.5 vCPU-hours."]}}